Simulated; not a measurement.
{"formula": "RhRuF6", "space_group": "P312", "property": "magnetic ground state among collinear orders", "method": {"name": "r²SCAN", "program": "dft", "known_error": "On insulators without a U in our tests, it told rightly whether a magnet has a net moment or is an antiferromagnet in 124 of 135, missed measured ordered moments by 0.4 μB on average, and gave an order to 9 of 22 that really have none. Its competing phases and elements may have used any of our builds. Put on one zero, their energies agreed within 0.13 meV per atom in nine of ten, but about one magnetic run in fifty ended in another state."}, "notes": ["The moments are spins alone, and a site's is that within a sphere whose radius is about 0.4 of its atom's shortest bond. That holds only a third to three quarters of a 4d or 5d ion's spin."], "caution": "Some of these results are doubtful; see the notes after them.", "structure": {"cell": {"a": 4.84, "c": 4.57}, "sites": [["Rh", "1a", 0, 0, 0], ["Ru", "1d", "1/3", "2/3", 0.5], ["F", "6l", 0.3438, 0.0057, 0.2476]], "relaxed_in": "r²SCAN", "starting_structure": "a calculated one from the Alexandria database"}, "values": {"magnetic_order": "antiferromagnetic", "kind_of_order_is_decided_in_this_method": false, "net_moment_μB_per_formula_unit": 0.0, "site_moments_μB": {"Ru": [0.65, -0.65]}, "list_of_orders": [{"order": "the ground state's order (spins opposed in all of the Ru–Ru pairs at 4.57 Å and 2/3 at 4.84 Å)", "energy_meV_per_magnetic_atom": -0.7}, {"order": "spins opposed in half of the Ru–Ru pairs at 4.57 Å and 2/3 at 4.84 Å", "energy_meV_per_magnetic_atom": -0.5}, {"order": "parallel spins", "energy_meV_per_magnetic_atom": 0}, {"order": "spins opposed in all of the Ru–Ru pairs at 4.57 Å and none at 4.84 Å", "energy_meV_per_magnetic_atom": 0.2}]}, "ground_state": {"method": "r²SCAN", "program": "dft", "energy_above_hull_meV_per_atom": 18}, "notes_on_the_results": {"notes": ["By their coarse meshes of k-points, the list's energies can be several meV off.", "The crystal lies 18 meV per atom above another structure of this formula, one from OQMD in space group R-3.", "The magnetic order is undecided, since the lowest states are too close to rank with confidence. One of them has a net moment of 1.0 μB per formula unit, and the values are for another. Spins are opposed in all of the Ru–Ru pairs at 4.57 Å and in 2/3 at 4.84 Å. The spins form alternating (101) layers, 3.1 Å apart.", "This is the lowest state found from seven collinear starts. The list's distances and energies, per Ru, are from rougher runs with fewer k-points, on the structure relaxed from parallel spins. With the full k-points, and relaxed only where that promised a gain, this state lies 0.7 meV per Ru below parallel spins. Relaxing this order promised next to no gain, so its structure is the one to which the parallel start relaxed. The gap depends on the order: in r²SCAN and on the same k-points, another state, with a net moment of 1.0 μB per formula unit, has a gap that is 0.13 eV narrower. The list leaves out further states, from +0.5 up.", "Without a U, the gap in r²SCAN of a compound with moments on an open d shell can be several times too narrow.", "The ground state leaves out spin–orbit coupling, which is strong on Ru, and can change or remove the moments, and with them the order and any gap."]}}